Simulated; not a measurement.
{"formula": "Hf2TlC", "space_group": "P6_3/mmc", "property": "orbital make-up of the electronic states", "method": {"name": "r²SCAN, with Löwdin's projections of the states", "program": "our DFT code", "known_error": "In our tests on 61 crystals, our DFT code and VASP agreed within 0.05 eV on a centre and 1 point on a share nine times in ten, but another choice of orbitals often changes a share by 10 to 60% of itself, and typically moves a centre by 0.1 eV, or by 0.3 for an early metal's d and 0.7 for a metal's p."}, "notes": ["Our DFT code projects the states on free atoms' orbitals, made orthogonal by Löwdin's method, and our own script averages over energy, so counts and shares are approximate.", "A shell's centre is the mean energy of the middle 80% of its filled states, over all its element's atoms, and its marks are the means around their 10% and 90% points. Its count includes its share of the bonds, so a formally empty shell has one too.", "Energies are from the Fermi level, and states are counted down to −17 eV. A shell may have gaps between its marks, so its centre is a mean and needn't be a level. Weight in a distant band can pull a mark far out, and the centre too.", "Densities of states are of both spins, and are converged to about 5%, except beside narrow peaks and in dips. Those at the Fermi level are averaged over about 0.1 eV, so beside a steep edge they take in its tail.", "The rest of the states lies in shells that aren't named, such as most elements' outer s, or in no orbital, as between the atoms. Most metals' empty p shells aren't projected on, so their neighbours' counts and shares take in part of that weight.", "These states are calculated without spin–orbit coupling, which would split Hf 5d and Tl 6p."], "values": {"filled_shells": {"Hf 5d": {"electrons_per_atom": 2.9, "centre_eV": null, "lower_mark_eV": null, "upper_mark_eV": -0.6}, "Tl 6s": {"electrons_per_atom": 1.3, "centre_eV": -6.62, "lower_mark_eV": -9.1, "upper_mark_eV": -3.3}, "Tl 6p": {"electrons_per_atom": 2.2, "centre_eV": -2.58, "lower_mark_eV": null, "upper_mark_eV": -0.8}, "C 2p": {"electrons_per_atom": 3.3, "centre_eV": -3.71, "lower_mark_eV": -5.2, "upper_mark_eV": -2.5}}, "states_at_the_fermi_level_per_eV_per_atom": 0.23, "mean_states_per_eV_per_atom_in_ranges_from_the_fermi_level": {"−1.5 to 0 eV": 0.51, "−0.3 to 0 eV": 0.29, "0 to 0.3 eV": 0.2, "0 to 1.5 eV": 0.32}, "shares_at_the_fermi_level_percent": {"Hf 5d": 77, "Tl 6p": 13, "C 2p": 3, "Tl 6s": 3, "the rest": 4}, "states_at_the_fermi_level_per_eV_per_atom_of_its_element": {"Hf 5d": 0.36, "Tl 6s": 0.031, "Tl 6p": 0.12, "C 2p": 0.031}}, "structure": {"cell": {"a": 3.334, "c": 14.75}, "sites": [["Hf", "4f", "1/3", "2/3", 0.5818], ["Tl", "2c", "1/3", "2/3", 0.25], ["C", "2a", 0, 0, 0]], "relaxed_in": "r²SCAN", "starting_structure": "a calculated one from the Materials Project"}, "ground_state": {"method": "r²SCAN", "program": "our DFT code", "energy_above_hull_meV_per_atom": 0, "magnetic_order": "none"}, "notes_on_the_results": {"notes": ["Part of Hf 5d lies far down, among the s bands, which pull its lower mark down to −8.5 eV, and can pull its centre too, which comes out at −2.86 eV, so neither is given as a value.", "Part of Tl 6p lies far down, among the s bands, which pull its lower mark down to −7.8 eV, so that isn't given as a value.", "Within 1.5 eV of the Fermi level the density of states, per eV and atom and averaged over about 0.1 eV, is highest (0.95) at the lower end of that range. Within 1.5 eV of the Fermi level it is lowest (0.19) at +0.30 eV."]}, "run_times": {"this_property": ["Our DFT code, r²SCAN single point with density of states (8 atoms, 432 k-points, 2,645-point k-mesh for the density of states): 41 s on 4 vCPUs (AMD EPYC)."]}}